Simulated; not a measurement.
{"material": "amorphous HfO₂", "defect": "N in place of O", "method": "These results are calculated by density functional theory, in the hybrid HSE06 unless a key names another functional. The film is modelled by 6 periodic cells, with no surface, which were chosen from 12 for a low energy and a wide gap. First the learned potential PET-MAD-S 1.6 quenched them from the melt at about 70 K/ps, with springs to keep hot anions from pairing. r²SCAN then aged each by keeping whichever of over 100 local disturbances lowered it, and r²SCAN+rVV10 relaxed it to zero stress. Plain r²SCAN then relaxed its atoms once more. Each site is a random O atom of a cell. The film only relaxes about the defect, and isn't melted or annealed with it, so an impurity that was there during growth may be bonded otherwise. Our plane-wave PAW DFT code relaxed each charge at fixed volume and spin, first in r²SCAN (500 eV) from distorted starts and from the neighbouring charges' structures, and then in HSE06 (450 eV) from the best of those, at Γ. Spin–orbit coupling and zero-point motion are left out. Charged cells have Kumagai and Oba's correction, and vertical levels that of Gake et al., both in our own code, with the film's dielectric constants from perturbation theory in r²SCAN, at Γ in one to three of its cells.", "known_error": "In our tests, mostly on vacancies, H and main-group guests in oxides and nitrides, a site's thermodynamic level in HSE06 moved by 0.05 eV in VASP at the same structures (root mean square), by 0.2 in a cell four times as large, and by 0.2 with 60% more starts, which moved a mean of six sites by 0.1. Most hardly moved, and a few by 1 eV or more. Those starts moved HSE06's vertical levels by 0.4 eV, and formation energies in both HSE06 and r²SCAN by 0.2, apart from two sites in Si₃N₄. Where we compared them, HSE06's gaps of such cells lay from about 1.5 eV under measured ones (SiO₂ and AlN) to about 1 over (Nb₂O₅), so whether a level near an edge is in a real film's gap isn't settled.", "check_against_measurements": "In HSE06, eleven vertical levels in amorphous oxides were 0.9 eV from measured absorption, photoemission and detrapping energies (root mean square), which misses our bar of 0.6, though an absorption also has the attraction that these leave out. The error in a change was 1.2 eV, against 2.1 for predicting none. HSE06's thermodynamic levels in two silicate glasses failed against redox potentials in melts: under 80% of pairs were in order, and changes were worse than predicting none. A melt compensates each charge and these cells don't, and the errors follow the defect's charge, by about 1 eV for each unit.", "definitions": "A level is the Fermi level at which two relaxed charges are equal in energy, whatever barrier lies between them. A vertical level keeps the atoms of its first charge, and has no attraction between electron and hole. Each method's edges are its own highest filled and lowest empty levels of the same cell with nothing added. They can be tail states, and they and the film's own traps can lie on the miscoordinated atoms that a fast quench leaves. U is the level at which a charge gains an electron less that at which it loses one. It is given only at sites where every carrier is on or beside the defect, so its mean needn't be the difference of the mean levels. A carrier counts as spread if under about half of it lies in a sphere of 15 atoms' volume. So small a cell can't hold a shallow, hydrogen-like state. A state with no unpaired electron is spin-restricted. Each method has its own state of each charge, which is the lowest that it found, except that one with a spread carrier has to be 0.7 eV lower to count, and one with a carrier trapped elsewhere 0.5 eV. Charges that weren't tried can be lower, as the film itself can trap further carriers. A bond is any contact within 0.45 Å of the covalent radii's sum that no third atom bridges at over 80°. Formation energies have the Fermi level at the method's own valence edge, and exchange atoms with N₂ molecules and O₂ molecules. They leave out what the glass itself gained, where undoing the defect shows a gain.", "charges_tried": ["+1", "0", "−1"], "sites": 6, "levels": [{"charges": "+1/0", "above_valence_edge_in_hse06_ev": {"mean": 2.15, "standard_deviation": 0.44, "sites": 6}, "below_conduction_edge_in_hse06_ev": {"mean": 3.47, "standard_deviation": 0.42, "sites": 6}, "above_valence_edge_by_site_in_hse06_ev": [2.45, 2.01, 2.04, 1.42, 2.27, 2.67], "above_valence_edge_in_r2scan_ev": {"mean": 1.2, "standard_deviation": 0.43, "sites": 6}}, {"charges": "0/−1", "above_valence_edge_in_hse06_ev": {"mean": 1.89, "standard_deviation": 0.34, "sites": 6}, "below_conduction_edge_in_hse06_ev": {"mean": 3.73, "standard_deviation": 0.28, "sites": 6}, "above_valence_edge_by_site_in_hse06_ev": [2.38, 1.58, 2.08, 1.45, 2.02, 1.85], "above_valence_edge_in_r2scan_ev": {"mean": 1.17, "standard_deviation": 0.31, "sites": 6}}, {"charges": "+1/−1", "above_valence_edge_in_hse06_ev": {"mean": 2.02, "standard_deviation": 0.35, "sites": 6}, "below_conduction_edge_in_hse06_ev": {"mean": 3.6, "standard_deviation": 0.31, "sites": 6}, "above_valence_edge_by_site_in_hse06_ev": [2.42, 1.79, 2.06, 1.43, 2.15, 2.26], "above_valence_edge_in_r2scan_ev": {"mean": 1.19, "standard_deviation": 0.34, "sites": 6}}], "vertical_levels": [{"from_charge": "0", "to_charge": "+1", "above_valence_edge_in_hse06_ev": {"mean": 0.06, "standard_deviation": 0.18, "sites": 4}, "below_conduction_edge_in_hse06_ev": {"mean": 5.62, "standard_deviation": 0.2, "sites": 4}, "above_valence_edge_by_site_in_hse06_ev": [0.32, null, -0.01, null, 0.03, -0.09], "notes_on_hse06": ["At 2 of the 6 sites there is no value, as a carrier lay away from the defect, the orbital nearest the gap wasn't the defect's, the changed state wasn't found on it, or a calculation failed. The mean leaves such sites out.", "At 2 of the 6 sites it lies within the valence band."]}, {"from_charge": "0", "to_charge": "−1", "above_valence_edge_in_hse06_ev": {"mean": 3.23, "standard_deviation": 0.34, "sites": 6}, "below_conduction_edge_in_hse06_ev": {"mean": 2.39, "standard_deviation": 0.3, "sites": 6}, "above_valence_edge_by_site_in_hse06_ev": [3.7, 2.99, 3.32, 2.72, 3.24, 3.38]}, {"from_charge": "−1", "to_charge": "0", "above_valence_edge_in_hse06_ev": {"mean": 0.65, "standard_deviation": 0.38, "sites": 6}, "below_conduction_edge_in_hse06_ev": {"mean": 4.97, "standard_deviation": 0.3, "sites": 6}, "above_valence_edge_by_site_in_hse06_ev": [1.13, 0.16, 0.89, 0.26, 0.84, 0.61]}], "u_by_charge_in_hse06_ev": {"0": {"mean": -0.25, "standard_deviation": 0.33, "sites": 6}}, "states_in_hse06": [{"charge": "+1", "sites_by_where_its_carriers_lie": {"on or beside the defect": 6}, "sites_where_it_is_the_lowest_of_the_charges_tried_somewhere_in_the_gap": 6, "sites_by_unpaired_electrons": {"0": 6}, "sites_with_a_new_bond_between_anions": {"N–O": 6}, "bonds_of_the_added_N": {"Hf": {"mean_number": 3.5, "mean_length_angstrom": 2.28}, "O": {"mean_number": 1.0, "mean_length_angstrom": 1.5}}, "formation_energy_in_hse06_ev": {"mean": 3.19, "standard_deviation": 0.44, "sites": 6}, "formation_energy_in_r2scan_ev": {"mean": 4.05, "standard_deviation": 0.45, "sites": 6}}, {"charge": "0", "sites_by_where_its_carriers_lie": {"on or beside the defect": 6}, "sites_where_it_is_the_lowest_of_the_charges_tried_somewhere_in_the_gap": 2, "sites_by_unpaired_electrons": {"1": 6}, "sites_by_element_with_most_spin": {"N": 6}, "spin_on_the_added_N_where_the_state_has_unpaired_electrons": {"mean": 0.79, "standard_deviation": 0.06, "sites": 6}, "bonds_of_the_added_N": {"Hf": {"mean_number": 3.5, "mean_length_angstrom": 2.21}}, "formation_energy_in_hse06_ev": {"mean": 5.34, "standard_deviation": 0.21, "sites": 6}, "formation_energy_in_r2scan_ev": {"mean": 5.25, "standard_deviation": 0.21, "sites": 6}}, {"charge": "−1", "sites_where_it_is_the_lowest_of_the_charges_tried_somewhere_in_the_gap": 6, "sites_by_unpaired_electrons": {"0": 6}, "bonds_of_the_added_N": {"Hf": {"mean_number": 3.5, "mean_length_angstrom": 2.1}}, "formation_energy_in_hse06_ev": {"mean": 7.23, "standard_deviation": 0.53, "sites": 6}, "formation_energy_in_r2scan_ev": {"mean": 6.42, "standard_deviation": 0.49, "sites": 6}}], "film": {"cells": 6, "atoms_in_a_cell": {"Hf": 36, "O": 72}, "atoms_of_all_its_cells_by_number_of_bonds_in_r2scan": {"Hf": {"5": 4, "6": 77, "7": 113, "8": 20, "9": 2}, "O": {"2": 9, "3": 265, "4": 152, "5": 6}}, "density_in_r2scan_rvv10_g_per_cm3": 9.64, "static_dielectric_constant_in_r2scan": 19.14, "electronic_dielectric_constant_in_r2scan": 4.52, "gap_in_hse06_ev": 5.62, "gap_in_r2scan_ev": 4.49, "cells_found_to_trap_one_hole_stably_with_nothing_added_in_hse06": "6 of 6", "level_of_that_hole_above_valence_edge_in_hse06_ev": {"mean": 1.0, "standard_deviation": 0.14, "sites": 6}, "cells_found_to_trap_one_electron_stably_with_nothing_added_in_hse06": "5 of 5", "level_of_that_electron_above_valence_edge_in_hse06_ev": {"mean": 5.04, "standard_deviation": 0.13, "sites": 5}}, "run_times": ["a batch of r²SCAN relaxations in our DFT code, 67 runs (108 atoms): 15 to 721 s each on 16 vCPUs (AMD EPYC).", "a batch of HSE06 relaxations in our DFT code, 32 runs (2 to 108 atoms): 13 to 571 s each on 16 vCPUs (AMD EPYC).", "a batch of HSE06 single points in our DFT code, 6 runs (108 atoms): 204 to 379 s each on 16 vCPUs (AMD EPYC)."]}